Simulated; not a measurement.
{"formula": "Ag2CdSnSe4", "space_group": "I-42m", "property": "Seebeck coefficient against doping and temperature", "of": {"carriers": "holes"}, "method": {"name": "Boltzmann equation at a constant relaxation time, on r²SCAN's bands with spin–orbit coupling and without rVV10", "program": "The DFT code and BoltzTraP2 26.3.1", "known_error": "In our tests on six undoped semimetals at 300 K, it had the wrong sign in four, and missed the measured coefficients by 9 to 177 μV/K. In later tests with the DFT code on ScAs and WSi₂, whose bands overlap by over 1 eV, it had the right signs, and missed their small coefficients by up to 7 μV/K. In our tests on 18 doped crystals with gaps under 1 eV in r²SCAN, it missed 76 measured coefficients by 24 μV/K in the median, and nine in ten by under 100."}, "notes": ["BoltzTraP2 interpolated the bands from 126 k-points that symmetry leaves distinct, and misses further points near the edges by about 1 meV.", "The undoped values hang on the gap, and the coefficient above all on the assumption that electrons and holes have the same relaxation time.", "Each mass is that of one parabolic band with as many holes and the same conductivity or Seebeck coefficient. Those are of the holes alone, and count the undoped crystal's own among them.", "The values without an axis are for grains of all orientations side by side.", "While one sign of carrier conducts, the coefficient depends on how the relaxation time changes with energy, and not on its length. The second set of values has scattering in proportion to the density of states, which in doped crystals missed measurements by more, nearly always falling short, and sometimes had the wrong sign.", "Doping only moves the Fermi level in the static crystal's bands, which is crude at 10²¹ per cm³. Phonon drag and polarons are left out, and whether the crystal can be so doped or so heated isn't calculated.", "The remaining notes are on the crystal's structure and ground state.", "The ground state's two gaps alone don't show whether spin–orbit coupling has inverted the bands.", "r²SCAN+rVV10 puts Cu's and Ag's filled d levels too high, so such a compound's gap is typically 0.6 to 1.1 eV too narrow, and can close."], "caution": "Some of these results are doubtful; see the notes after them.", "structure": {"cell": {"a": 5.971, "c": 12.358}, "sites": [["Ag", "4d", 0, 0.5, 0.25], ["Cd", "2a", 0, 0, 0], ["Sn", "2b", 0, 0, 0.5], ["Se", "8i", 0.2422, 0.2422, 0.376]], "relaxed_in": "r²SCAN+rVV10", "starting_structure": "a calculated one from the Open Quantum Materials Database"}, "values": {"net_doping_per_cm3": [1e+18, 1e+19, 1e+20, 1e+21], "seebeck_coefficient_microvolt_per_K": {"300 K": [274, 302, 154, 63], "600 K": [-86, 199, 250, 117], "900 K": [-75, 4, 280, 156]}, "seebeck_coefficient_with_scattering_by_density_of_states_microvolt_per_K": {"300 K": [-275, 30, 68, 6], "600 K": [-106, -178, -67, 29], "900 K": [-69, -94, -170, 12]}, "seebeck_coefficient_by_axis_microvolt_per_K": {"a": {"300 K": [262, 296, 155, 64], "600 K": [-85, 194, 251, 120], "900 K": [-70, 8, 283, 160]}, "c": {"300 K": [307, 319, 152, 60], "600 K": [-88, 210, 248, 108], "900 K": [-85, -6, 272, 144]}}, "conductivity_over_relaxation_time_1e18_per_ohm_m_s": {"300 K": [0.053, 0.38, 3.5, 30], "600 K": [0.59, 0.52, 3.3, 28], "900 K": [1.7, 1.4, 3.1, 25]}, "conductivity_over_relaxation_time_by_axis_1e18_per_ohm_m_s": {"a": {"300 K": [0.059, 0.41, 3.7, 32], "600 K": [0.65, 0.56, 3.5, 30], "900 K": [1.8, 1.5, 3.3, 28]}, "c": {"300 K": [0.042, 0.32, 3.1, 27], "600 K": [0.48, 0.44, 2.8, 24], "900 K": [1.5, 1.2, 2.6, 21]}}, "undoped_seebeck_coefficient_microvolt_per_K": {"300 K": -195, "600 K": -108, "900 K": -81}, "undoped_seebeck_coefficient_with_scattering_by_density_of_states_microvolt_per_K": {"300 K": -188, "600 K": -94, "900 K": -67}, "undoped_seebeck_coefficient_by_axis_microvolt_per_K": {"a": {"300 K": -195, "600 K": -106, "900 K": -76}, "c": {"300 K": -193, "600 K": -113, "900 K": -92}}, "undoped_conductivity_over_relaxation_time_1e18_per_ohm_m_s": {"300 K": 0.079, "600 K": 0.67, "900 K": 1.8}, "undoped_conductivity_over_relaxation_time_by_axis_1e18_per_ohm_m_s": {"a": {"300 K": 0.089, "600 K": 0.73, "900 K": 1.9}, "c": {"300 K": 0.058, "600 K": 0.55, "900 K": 1.5}}, "undoped_carriers_of_each_sign_per_cm3": {"300 K": 1.5e+17, "600 K": 2e+18, "900 K": 7.3e+18}, "fermi_level_below_the_valence_band_top_eV": {"300 K": [-0.06, 0.0, 0.08, 0.25], "600 K": [-0.16, -0.09, 0.04, 0.23], "900 K": [-0.24, -0.19, -0.03, 0.19]}, "conductivity_mass_in_electron_masses": {"300 K": [0.71, 0.75, 0.81, 0.94], "600 K": [0.84, 0.84, 0.87, 1.0], "900 K": [0.96, 0.96, 0.97, 1.1]}, "seebeck_mass_in_electron_masses": {"300 K": [0.95, 1.1, 1.4, 2.1], "600 K": [1.5, 1.5, 1.6, 2.2], "900 K": [1.8, 1.8, 1.9, 2.2]}, "highest_power_factor_over_relaxation_time_1e10_W_per_m_K2_s": {"300 K": 12, "600 K": 38, "900 K": 62}, "doping_at_that_power_factor_per_cm3": {"300 K": 1e+21, "600 K": 1e+21, "900 K": 1e+21}, "seebeck_coefficient_at_that_power_factor_microvolt_per_K": {"300 K": 63, "600 K": 117, "900 K": 156}, "with_a_coefficient_of_at_least_100_microvolt_per_K": {"highest_power_factor_over_relaxation_time_1e10_W_per_m_K2_s": {"300 K": 9.2}, "doping_at_that_power_factor_per_cm3": {"300 K": 3e+20}, "seebeck_coefficient_at_that_power_factor_microvolt_per_K": {"300 K": 100}}, "gap_of_these_bands_eV": 0.12}, "ground_state": {"method": "r²SCAN+rVV10", "program": "dft", "energy_above_hull_meV_per_atom": 14, "magnetic_order": "none"}, "notes_on_the_results": {"notes": ["The undoped crystal's own electrons and holes change the coefficient by 10 μV/K or more up to 10¹⁸ per cm³ at 300 K, up to 10¹⁹ at 600 K and up to 10²⁰ at 900 K, and the second set's often at heavier doping and lower temperature too. Those values, of which some even have their sign reversed, hang on the gap, and on giving electrons and holes the same relaxation time. r²SCAN usually makes a gap too narrow. HSE06 gives these bands a gap of 0.65 eV.", "The bands have a gap of 0.12 eV, against a gap of 0.18 eV without spin–orbit coupling. A narrow gap or an overlap can change much with the method, and these results with it.", "Within 0.3 eV of their top, the valence bands have maxima at Γ (one valley) and at Γ (one valley, 0.08 eV lower).", "The highest power factor is sought among the dopings of 10¹⁷ to 10²¹ per cm³ that give the coefficient the carriers' own sign, and leave the Fermi level within 0.5 eV of the gap. At 300, 600 and 900 K it is still rising at one of those limits. At 300 K its coefficient is under 100 μV/K in size, so the carriers' own conduction of heat would leave a poor thermoelectric.", "The remaining notes are on the crystal's structure and ground state.", "Learned potentials relaxed some other structures of this formula and put them higher, and DFT didn't calculate them, so one may still be lower."]}, "run_times": {"this_property": ["r²SCAN single point, 2 runs (8 atoms): 10 s (75 k-points) and 15 s (200 k-points) on 4 vCPUs (AMD EPYC).", "r²SCAN single point with band energies, 3 runs (8 atoms, 147 k-points): from 15 s (bands at 3 k-points) to 24 s (bands at 70 k-points) on 4 vCPUs (AMD EPYC), summing to 54 s.", "r²SCAN+SOC single point with band energies, 4 runs (8 atoms, 75 k-points): from 14 s (bands at 12 k-points) to 33 s (bands at 81 k-points) on 16 vCPUs (AMD EPYC), summing to 93 s.", "BoltzTraP2, band interpolation and Boltzmann transport (8 atoms, 8 bands, 126 irreducible k-points): 9 s on 4 vCPUs (AMD EPYC).", "BoltzTraP2, band interpolation and search for valleys (8 atoms, 8 bands, 126 irreducible k-points): 9 s on 4 vCPUs (AMD EPYC).", "Together these used 31 vCPU-minutes."]}}